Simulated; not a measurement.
{"formula": "LiScOS", "space_group": "P2_1/c", "property": "band gap", "method": {"name": "HSE06, without phonons or spin–orbit coupling, but for the values that name the coupling", "program": "dft", "known_error": "In our tests on 150 semiconductors to which it gave 1 to 4 eV, HSE06 missed the measured gap by 0.3 eV on average, and was up to about 1 eV too narrow in ionic ones."}, "notes": ["HSE06's band edges were sought on its k-mesh, at points where the ground state's bands lie at or near their edges, and where its own levels pointed to a narrower gap. So a place that symmetry doesn't fix is usually taken from those bands, and is only rough.", "Coordinates of k are in the reciprocal axes of the conventional cell."], "structure": {"cell": {"a": 6.072, "b": 6.709, "c": 5.939, "beta": 100.35}, "sites": [["Li", "4e", 0.0785, 0.2403, 0.4151], ["Sc", "4e", 0.4785, 0.6229, 0.2744], ["O", "4e", 0.3687, 0.1483, 0.8882], ["S", "4e", 0.212, 0.6003, 0.864]], "relaxed_in": "r²SCAN", "starting_structure": "a calculated one from the Open Quantum Materials Database"}, "values": {"band_gap_eV": 3.94, "gap_type": "indirect", "valence_top_at": "Γ", "conduction_bottom_at": "near k = (0.36, 0, −0.4)", "least_direct_gap_eV": 4.18, "least_direct_gap_at": "near k = (0.29, 0, 0.38)", "band_gap_with_spin_orbit_eV": 3.94}, "ground_state": {"method": "r²SCAN", "program": "dft", "energy_above_hull_meV_per_atom": 65, "band_gap_eV": 3.08, "magnetic_order": "none"}, "notes_on_the_results": {"notes": ["Spin–orbit coupling doesn't change the gap in r²SCAN on this structure, and so is taken not to change HSE06's."]}, "run_times": {"this_property": ["HSE06 single point with band energies (16 atoms, 24 k-points, bands at 6 k-points): 15 s on 16 vCPUs (Intel Xeon).", "r²SCAN+SOC single point with band energies (16 atoms, 36 k-points, with a search for the band edges over many further k-points): 10 s on 16 vCPUs (Intel Xeon).", "Together these used 6.7 vCPU-minutes.", "Of these, the runs added for a study of the band edges with spin–orbit coupling (methods run: r²SCAN+SOC) used 2.7 vCPU-minutes.", "A calculation may also rest on runs that weren't added for it."]}}